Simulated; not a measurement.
{"formula": "CeRuAsO", "space_group": "P4/nmm", "property": "a calculation that gave no result", "of": {"calculation": "magnetocrystalline anisotropy", "settings": {"functional": "r2SCAN", "self-consistent": false}}, "method": {"name": "magnetocrystalline anisotropy, for the crystal as relaxed in r²SCAN", "program": "dft"}, "notes": ["The remaining notes are on the crystal's structure and ground state.", "r²SCAN leaves the 4f electron of trivalent Ce at the Fermi level, which can make an insulator a metal. A partly filled 4f shell has several states in r²SCAN, and a calculation can end in one that is up to 0.1 eV per atom above the lowest.", "r²SCAN can give a metal moments that are too large, or that the real one lacks, and can choose the wrong order."], "caution": "The crystal's structure or ground state is in some doubt; see the notes after the results.", "structure": {"origin_choice": 2, "cell": {"a": 4.09, "c": 8.217}, "sites": [["Ce", "2c", 0.25, 0.25, 0.3565], ["Ru", "2a", 0.75, 0.25, 0], ["As", "2c", 0.25, 0.25, 0.844], ["O", "2b", 0.75, 0.25, 0.5]], "relaxed_in": "r²SCAN", "starting_structure": "a calculated one from the Materials Project"}, "ground_state": {"method": "r²SCAN", "program": "dft", "energy_above_hull_meV_per_atom": 0, "magnetic_order": "ferromagnetic", "kind_of_order_is_decided_in_this_method": false}, "notes_on_the_results": {"notes": ["The anisotropy is not settled, since the spins' response to spin–orbit coupling could not be solved.", "The remaining notes are on the crystal's structure and ground state.", "The magnetic order is undecided, since the states that were compared may fill their orbitals differently."]}, "run_times": {"this_calculation": ["r²SCAN single point with force-theorem magnetic anisotropy, stopped by an error (8 atoms, 405 k-points, spin-polarised): 38 s on 16 vCPUs (AMD EPYC)."]}}